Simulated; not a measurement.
{"series": "A molecule breaks one of a surface atom's bonds (the etchant: HF; the proton's relay: H₂O; the surface: Si(100)-(2×1), with one H on each dimer atom; the site: 1; the atom's end groups: F; the atom's bonds to the solid: 3; the reacting element: Ge; the kind of bond: one to the solid)", "what_changes": "the bond", "about": "These values are gathered from the members' own records, and the series may have further members that aren't given here. A pair of members is compared in the methods that have both. The methods disagree on it if two put it in opposite orders, each by more than any stated margin, and it's otherwise too close to tell if one is within that margin. Signs are counted likewise. A percentage is null where the mean size is within the margin. Agreement between methods doesn't show that they're right.", "quantities": [{"quantity": "the barrier from the lowest earlier minimum on the surface to the saddle, in eV", "methods_and_checks": ["Plane-wave PAW DFT on slabs in the DFT code, with no zero-point terms. A learned potential proposed the structures, r²SCAN+rVV10 converged them, and any other method is a single point on those. Where 17 saddles from the same search were set against experiments, mostly for small molecules on silicon and metals, r²SCAN+rVV10's energy from the gas was off by 0.38 eV on average (70% of their mean size), and too low in 16. Against seven measured activation energies of eliminations from silanes, halodisilanes and germanes in the gas, r²SCAN+rVV10 with zero-point terms was off by 0.18 eV on average (8%), and missed our mark on the changes between like reactions (0.28 eV off, or about 100% of their mean size). On those molecules ωB97M-V (7%) and CCSD(T) (5%) met our marks. The highest step of one atom's removal didn't predict the measured activation energies of eight whole etches of Si and SiO₂, and missed our mark. Three of those, all by halogens or their atoms, had a stage for which no path to a stable product was found, and the other five were off by 0.8 eV on average (about 80%). RPBE has no dispersion term, so can put a state that dispersion binds, as it does a large adsorbed molecule, far too high. The methods' agreement is therefore also counted without it."], "members": [{"member": "to *Si (a back bond)", "note": "Its own record lists a doubt.", "r²SCAN+rVV10": 1.81, "HSE06-D3(BJ)": 2.02, "rev-vdW-DF2": 1.77, "RPBE": 2.05, "ωB97M-V": 2.12}, {"member": "to *SiH (a dimer bond)", "note": "Its own record lists a doubt.", "r²SCAN+rVV10": 1.52, "HSE06-D3(BJ)": 1.61, "rev-vdW-DF2": 1.49, "RPBE": 1.84, "ωB97M-V": 1.71}], "agreement": {"margin": 0.03, "all methods but RPBE": {"on_each_member's_sign": {"agree": 2, "disagree": 0}, "on_each_pair's_order": {"agree": 1, "disagree": 0}}, "all methods": {"on_each_member's_sign": {"agree": 2, "disagree": 0}, "on_each_pair's_order": {"agree": 1, "disagree": 0}}, "HSE06-D3(BJ) against r²SCAN+rVV10": {"on_each_member's_sign": {"agree": 2, "disagree": 0}, "on_each_pair's_order": {"agree": 1, "disagree": 0}, "mean_difference": 0.15, "mean_absolute_difference_as_percent_of_the_mean_size": 9.0, "mean_absolute_difference_in_changes_between_members_as_percent_of_their_mean_size": 41.4}, "rev-vdW-DF2 against r²SCAN+rVV10": {"on_each_member's_sign": {"agree": 2, "disagree": 0}, "on_each_pair's_order": {"agree": 1, "disagree": 0}, "mean_difference": -0.035, "mean_absolute_difference_as_percent_of_the_mean_size": 2.1, "mean_absolute_difference_in_changes_between_members_as_percent_of_their_mean_size": 3.4}, "ωB97M-V against r²SCAN+rVV10": {"on_each_member's_sign": {"agree": 2, "disagree": 0}, "on_each_pair's_order": {"agree": 1, "disagree": 0}, "mean_difference": 0.25, "mean_absolute_difference_as_percent_of_the_mean_size": 15.0, "mean_absolute_difference_in_changes_between_members_as_percent_of_their_mean_size": 41.4}, "RPBE against r²SCAN+rVV10": {"on_each_member's_sign": {"agree": 2, "disagree": 0}, "on_each_pair's_order": {"agree": 1, "disagree": 0}, "mean_difference": 0.28, "mean_absolute_difference_as_percent_of_the_mean_size": 16.8, "mean_absolute_difference_in_changes_between_members_as_percent_of_their_mean_size": 27.6}}}, {"quantity": "the largest rise on the whole way from the reactants to the products, any desorption included, in eV", "methods_and_checks": ["Plane-wave PAW DFT on slabs in the DFT code, with no zero-point terms. A learned potential proposed the structures, r²SCAN+rVV10 converged them, and any other method is a single point on those. Where 17 saddles from the same search were set against experiments, mostly for small molecules on silicon and metals, r²SCAN+rVV10's energy from the gas was off by 0.38 eV on average (70% of their mean size), and too low in 16. Against seven measured activation energies of eliminations from silanes, halodisilanes and germanes in the gas, r²SCAN+rVV10 with zero-point terms was off by 0.18 eV on average (8%), and missed our mark on the changes between like reactions (0.28 eV off, or about 100% of their mean size). On those molecules ωB97M-V (7%) and CCSD(T) (5%) met our marks. The highest step of one atom's removal didn't predict the measured activation energies of eight whole etches of Si and SiO₂, and missed our mark. Three of those, all by halogens or their atoms, had a stage for which no path to a stable product was found, and the other five were off by 0.8 eV on average (about 80%). RPBE has no dispersion term, so can put a state that dispersion binds, as it does a large adsorbed molecule, far too high. The methods' agreement is therefore also counted without it."], "members": [{"member": "to *Si (a back bond)", "note": "Its own record lists a doubt.", "r²SCAN+rVV10": 1.81, "HSE06-D3(BJ)": 2.02, "rev-vdW-DF2": 1.77, "RPBE": 2.05, "ωB97M-V": 2.12}, {"member": "to *SiH (a dimer bond)", "note": "Its own record lists a doubt.", "r²SCAN+rVV10": 1.52, "HSE06-D3(BJ)": 1.61, "rev-vdW-DF2": 1.49, "RPBE": 1.84, "ωB97M-V": 1.71}], "agreement": {"margin": 0.03, "all methods but RPBE": {"on_each_member's_sign": {"agree": 2, "disagree": 0}, "on_each_pair's_order": {"agree": 1, "disagree": 0}}, "all methods": {"on_each_member's_sign": {"agree": 2, "disagree": 0}, "on_each_pair's_order": {"agree": 1, "disagree": 0}}, "HSE06-D3(BJ) against r²SCAN+rVV10": {"on_each_member's_sign": {"agree": 2, "disagree": 0}, "on_each_pair's_order": {"agree": 1, "disagree": 0}, "mean_difference": 0.15, "mean_absolute_difference_as_percent_of_the_mean_size": 9.0, "mean_absolute_difference_in_changes_between_members_as_percent_of_their_mean_size": 41.4}, "rev-vdW-DF2 against r²SCAN+rVV10": {"on_each_member's_sign": {"agree": 2, "disagree": 0}, "on_each_pair's_order": {"agree": 1, "disagree": 0}, "mean_difference": -0.035, "mean_absolute_difference_as_percent_of_the_mean_size": 2.1, "mean_absolute_difference_in_changes_between_members_as_percent_of_their_mean_size": 3.4}, "ωB97M-V against r²SCAN+rVV10": {"on_each_member's_sign": {"agree": 2, "disagree": 0}, "on_each_pair's_order": {"agree": 1, "disagree": 0}, "mean_difference": 0.25, "mean_absolute_difference_as_percent_of_the_mean_size": 15.0, "mean_absolute_difference_in_changes_between_members_as_percent_of_their_mean_size": 41.4}, "RPBE against r²SCAN+rVV10": {"on_each_member's_sign": {"agree": 2, "disagree": 0}, "on_each_pair's_order": {"agree": 1, "disagree": 0}, "mean_difference": 0.28, "mean_absolute_difference_as_percent_of_the_mean_size": 16.8, "mean_absolute_difference_in_changes_between_members_as_percent_of_their_mean_size": 27.6}}}, {"quantity": "the saddle's energy from the gas, in eV", "methods_and_checks": ["Plane-wave PAW DFT on slabs in the DFT code, with no zero-point terms. A learned potential proposed the structures, r²SCAN+rVV10 converged them, and any other method is a single point on those. Where 17 saddles from the same search were set against experiments, mostly for small molecules on silicon and metals, r²SCAN+rVV10's energy from the gas was off by 0.38 eV on average (70% of their mean size), and too low in 16. Against seven measured activation energies of eliminations from silanes, halodisilanes and germanes in the gas, r²SCAN+rVV10 with zero-point terms was off by 0.18 eV on average (8%), and missed our mark on the changes between like reactions (0.28 eV off, or about 100% of their mean size). On those molecules ωB97M-V (7%) and CCSD(T) (5%) met our marks. The highest step of one atom's removal didn't predict the measured activation energies of eight whole etches of Si and SiO₂, and missed our mark. Three of those, all by halogens or their atoms, had a stage for which no path to a stable product was found, and the other five were off by 0.8 eV on average (about 80%). RPBE has no dispersion term, so can put a state that dispersion binds, as it does a large adsorbed molecule, far too high. The methods' agreement is therefore also counted without it."], "members": [{"member": "to *Si (a back bond)", "note": "Its own record lists a doubt.", "r²SCAN+rVV10": 0.75, "HSE06-D3(BJ)": 1.08, "rev-vdW-DF2": 0.8, "RPBE": 1.67, "ωB97M-V": 1.13}, {"member": "to *SiH (a dimer bond)", "note": "Its own record lists a doubt.", "r²SCAN+rVV10": 0.54, "HSE06-D3(BJ)": 0.74, "rev-vdW-DF2": 0.6, "RPBE": 1.43, "ωB97M-V": 0.81}], "agreement": {"margin": 0.03, "all methods but RPBE": {"on_each_member's_sign": {"agree": 2, "disagree": 0}, "on_each_pair's_order": {"agree": 1, "disagree": 0}}, "all methods": {"on_each_member's_sign": {"agree": 2, "disagree": 0}, "on_each_pair's_order": {"agree": 1, "disagree": 0}}, "HSE06-D3(BJ) against r²SCAN+rVV10": {"on_each_member's_sign": {"agree": 2, "disagree": 0}, "on_each_pair's_order": {"agree": 1, "disagree": 0}, "mean_difference": 0.265, "mean_absolute_difference_as_percent_of_the_mean_size": 41.1, "mean_absolute_difference_in_changes_between_members_as_percent_of_their_mean_size": 61.9}, "rev-vdW-DF2 against r²SCAN+rVV10": {"on_each_member's_sign": {"agree": 2, "disagree": 0}, "on_each_pair's_order": {"agree": 1, "disagree": 0}, "mean_difference": 0.055, "mean_absolute_difference_as_percent_of_the_mean_size": 8.5, "mean_absolute_difference_in_changes_between_members_as_percent_of_their_mean_size": 4.8}, "ωB97M-V against r²SCAN+rVV10": {"on_each_member's_sign": {"agree": 2, "disagree": 0}, "on_each_pair's_order": {"agree": 1, "disagree": 0}, "mean_difference": 0.325, "mean_absolute_difference_as_percent_of_the_mean_size": 50.4, "mean_absolute_difference_in_changes_between_members_as_percent_of_their_mean_size": 52.4}, "RPBE against r²SCAN+rVV10": {"on_each_member's_sign": {"agree": 2, "disagree": 0}, "on_each_pair's_order": {"agree": 1, "disagree": 0}, "mean_difference": 0.905, "mean_absolute_difference_as_percent_of_the_mean_size": 140.3, "mean_absolute_difference_in_changes_between_members_as_percent_of_their_mean_size": 14.3}}}, {"quantity": "the adsorption energy, in eV", "methods_and_checks": ["Plane-wave PAW DFT on slabs in the DFT code, with no zero-point terms. A learned potential proposed the structures, r²SCAN+rVV10 converged them, and any other method is a single point on those. Where 17 saddles from the same search were set against experiments, mostly for small molecules on silicon and metals, r²SCAN+rVV10's energy from the gas was off by 0.38 eV on average (70% of their mean size), and too low in 16. Against seven measured activation energies of eliminations from silanes, halodisilanes and germanes in the gas, r²SCAN+rVV10 with zero-point terms was off by 0.18 eV on average (8%), and missed our mark on the changes between like reactions (0.28 eV off, or about 100% of their mean size). On those molecules ωB97M-V (7%) and CCSD(T) (5%) met our marks. The highest step of one atom's removal didn't predict the measured activation energies of eight whole etches of Si and SiO₂, and missed our mark. Three of those, all by halogens or their atoms, had a stage for which no path to a stable product was found, and the other five were off by 0.8 eV on average (about 80%). RPBE has no dispersion term, so can put a state that dispersion binds, as it does a large adsorbed molecule, far too high. The methods' agreement is therefore also counted without it."], "members": [{"member": "to *Si (a back bond)", "note": "Its own record lists a doubt.", "r²SCAN+rVV10": -1.05, "HSE06-D3(BJ)": -0.95, "rev-vdW-DF2": -0.97, "RPBE": -0.39, "ωB97M-V": -1.0}, {"member": "to *SiH (a dimer bond)", "note": "Its own record lists a doubt.", "r²SCAN+rVV10": -0.97, "rev-vdW-DF2": -0.89, "RPBE": -0.41, "ωB97M-V": -0.9}]}, {"quantity": "the reaction energy, in eV", "methods_and_checks": ["Plane-wave PAW DFT on slabs in the DFT code, with no zero-point terms. A learned potential proposed the structures, r²SCAN+rVV10 converged them, and any other method is a single point on those. Where 17 saddles from the same search were set against experiments, mostly for small molecules on silicon and metals, r²SCAN+rVV10's energy from the gas was off by 0.38 eV on average (70% of their mean size), and too low in 16. Against seven measured activation energies of eliminations from silanes, halodisilanes and germanes in the gas, r²SCAN+rVV10 with zero-point terms was off by 0.18 eV on average (8%), and missed our mark on the changes between like reactions (0.28 eV off, or about 100% of their mean size). On those molecules ωB97M-V (7%) and CCSD(T) (5%) met our marks. The highest step of one atom's removal didn't predict the measured activation energies of eight whole etches of Si and SiO₂, and missed our mark. Three of those, all by halogens or their atoms, had a stage for which no path to a stable product was found, and the other five were off by 0.8 eV on average (about 80%). RPBE has no dispersion term, so can put a state that dispersion binds, as it does a large adsorbed molecule, far too high. The methods' agreement is therefore also counted without it."], "members": [{"member": "to *Si (a back bond)", "note": "Its own record lists a doubt.", "r²SCAN+rVV10": -0.07, "HSE06-D3(BJ)": 0.17, "rev-vdW-DF2": 0.01, "RPBE": 0.38, "ωB97M-V": -0.04}, {"member": "to *SiH (a dimer bond)", "note": "Its own record lists a doubt.", "r²SCAN+rVV10": -0.73, "HSE06-D3(BJ)": -0.52, "rev-vdW-DF2": -0.61, "RPBE": -0.18, "ωB97M-V": -0.75}], "agreement": {"margin": 0.03, "all methods but RPBE": {"on_each_member's_sign": {"agree": 1, "disagree": 1}, "on_each_pair's_order": {"agree": 1, "disagree": 0}}, "all methods": {"on_each_member's_sign": {"agree": 1, "disagree": 1}, "on_each_pair's_order": {"agree": 1, "disagree": 0}}, "HSE06-D3(BJ) against r²SCAN+rVV10": {"on_each_member's_sign": {"agree": 1, "disagree": 1}, "on_each_pair's_order": {"agree": 1, "disagree": 0}, "mean_difference": 0.225, "mean_absolute_difference_as_percent_of_the_mean_size": 56.2, "mean_absolute_difference_in_changes_between_members_as_percent_of_their_mean_size": 4.5}, "rev-vdW-DF2 against r²SCAN+rVV10": {"on_each_member's_sign": {"agree": 1, "disagree": 0, "too_close_to_tell": 1}, "on_each_pair's_order": {"agree": 1, "disagree": 0}, "mean_difference": 0.1, "mean_absolute_difference_as_percent_of_the_mean_size": 25.0, "mean_absolute_difference_in_changes_between_members_as_percent_of_their_mean_size": 6.1}, "ωB97M-V against r²SCAN+rVV10": {"on_each_member's_sign": {"agree": 2, "disagree": 0}, "on_each_pair's_order": {"agree": 1, "disagree": 0}, "mean_difference": 0.005, "mean_absolute_difference_as_percent_of_the_mean_size": 6.3, "mean_absolute_difference_in_changes_between_members_as_percent_of_their_mean_size": 7.6}, "RPBE against r²SCAN+rVV10": {"on_each_member's_sign": {"agree": 1, "disagree": 1}, "on_each_pair's_order": {"agree": 1, "disagree": 0}, "mean_difference": 0.5, "mean_absolute_difference_as_percent_of_the_mean_size": 125.0, "mean_absolute_difference_in_changes_between_members_as_percent_of_their_mean_size": 15.2}}}]}